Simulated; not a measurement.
{"series": "Mo(PF3)*, on the clean faces of conductors", "what_changes": "the face", "about": "These values are gathered from the members' own records, and the series may have further members that aren't given here. A pair of members is compared in the methods that have both. The methods disagree on it if two put it in opposite orders, each by more than any stated margin, and it's otherwise too close to tell if one is within that margin. Signs are counted likewise. A percentage is null where the mean size is within the margin. Agreement between methods doesn't show that they're right.", "quantities": [{"quantity": "the energy of Mo(solid) + 3 HF(g) + PH3(g) → Mo(PF3)* + 3 H2(g), in eV", "methods_and_checks": ["Plane-wave PAW DFT. rev-vdW-DF2 made the structures and vibrations, from starts that learned potentials proposed, and r²SCAN+rVV10, optB88-vdW and RPBE are single points on those structures. optB88-vdW is close kin to rev-vdW-DF2, so their agreement shows little, and RPBE has no dispersion, so it binds large fragments too weakly. A star marks what is adsorbed. Each fragment is alone in its cell on a clean face, where a film that grows is crowded and rough. Energies are electronic, with no zero-point energy unless they say so. Against 9 binding energies of H, O and small molecules on Ru, Rh and Ir, derived from measurements, the mean absolute error was 0.33 eV (29% of the mean size) in rev-vdW-DF2, 0.49 (43%) in r²SCAN+rVV10, 0.33 (29%) in optB88-vdW and 0.29 (25%) in RPBE. In rev-vdW-DF2, all of them were too strong. RPBE's error is mostly that of NH₃ and two alkanes, which it binds too weakly or not at all. In rev-vdW-DF2, 7 differences between them of over 0.2 eV (0.61 on average) were 25% off, and 100% had the right sign. So rev-vdW-DF2 missed our pass mark (0.2 eV and 25%, with differences under 50% off and 85% right in sign). Trends between faces are barely tested. No measured case had a halogen, a precursor or a large ligand, or was on Mo or a compound. In all 26 whole reactions that were checked against tabulated enthalpies (of metal halides, carbonyls and RuO₄), all four methods put the way from the gaseous precursor to the film too far uphill, by a mean 1.6 to 1.9 eV a molecule (47% to 57% of the mean size). Their spread doesn't show this error, and how it's shared among the steps is unknown."], "members": [{"member": "Mo₃Si(110)", "rev-vdW-DF2": -1.61, "r²SCAN+rVV10": -1.75, "optB88-vdW": -1.77, "RPBE": -0.87}, {"member": "Mo₅Si₃(110)", "note": "It has a ligand that touches its Mo only by another atom than the usual P, which is 3.36 Å away.", "rev-vdW-DF2": -1.35, "r²SCAN+rVV10": -1.66, "optB88-vdW": -1.51, "RPBE": -0.44}, {"member": "hexagonal MoSi₂(10-11)", "rev-vdW-DF2": -1.6, "r²SCAN+rVV10": -1.9, "optB88-vdW": -1.77, "RPBE": -0.95}, {"member": "tetragonal MoSi₂(110)", "note": "It has a ligand that touches its Mo only by another atom than the usual P, which is 3.73 Å away.", "rev-vdW-DF2": -1.32, "r²SCAN+rVV10": -1.48, "optB88-vdW": -1.52, "RPBE": -0.35}, {"member": "tetragonal MoSi₂(112)", "rev-vdW-DF2": -2.31, "r²SCAN+rVV10": -2.64, "optB88-vdW": -2.44, "RPBE": -1.68}, {"member": "β-Mo₂N(001)", "rev-vdW-DF2": -1.11, "r²SCAN+rVV10": -1.35, "optB88-vdW": -1.34, "RPBE": 0.07}], "agreement": {"margin": 0.05, "all methods but RPBE": {"on_each_member's_sign": {"agree": 6, "disagree": 0}, "on_each_pair's_order": {"agree": 13, "disagree": 0, "too_close_to_tell": 2}}, "all methods": {"on_each_member's_sign": {"agree": 5, "disagree": 1}, "on_each_pair's_order": {"agree": 13, "disagree": 0, "too_close_to_tell": 2}}, "r²SCAN+rVV10 against rev-vdW-DF2": {"on_each_member's_sign": {"agree": 6, "disagree": 0}, "on_each_pair's_order": {"agree": 13, "disagree": 0, "too_close_to_tell": 2}, "mean_difference": -0.247, "mean_absolute_difference_as_percent_of_the_mean_size": 15.9, "mean_absolute_difference_in_changes_between_members_as_percent_of_their_mean_size": 20.5}, "optB88-vdW against rev-vdW-DF2": {"on_each_member's_sign": {"agree": 6, "disagree": 0}, "on_each_pair's_order": {"agree": 13, "disagree": 0, "too_close_to_tell": 2}, "mean_difference": -0.175, "mean_absolute_difference_as_percent_of_the_mean_size": 11.3, "mean_absolute_difference_in_changes_between_members_as_percent_of_their_mean_size": 8.8}, "RPBE against rev-vdW-DF2": {"on_each_member's_sign": {"agree": 5, "disagree": 1}, "on_each_pair's_order": {"agree": 13, "disagree": 0, "too_close_to_tell": 2}, "mean_difference": 0.847, "mean_absolute_difference_as_percent_of_the_mean_size": 54.6, "mean_absolute_difference_in_changes_between_members_as_percent_of_their_mean_size": 54.5}}}]}